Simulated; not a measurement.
{"formula": "Ca4GeBr5", "space_group": "C2/m", "property": "magnetic ground state among collinear orders", "method": {"name": "r²SCAN+rVV10", "program": "dft", "known_error": "On oxides and halides that come out as metals without a U in our tests, it told rightly whether a magnet has a net moment or is an antiferromagnet in 25 of 44, and gave moments to 32 of 38 that have no magnetic order. Its competing phases and elements may have used any of our builds. Put on one zero, their energies agreed within 0.13 meV per atom in nine of ten, but about one magnetic run in fifty ended in another state."}, "notes": ["The moments are spins alone, and a site's is that within a sphere whose radius is about 0.4 of its atom's shortest bond.", "Without a U, r²SCAN+rVV10 can turn an insulating oxide or halide with moments into a metal.", "r²SCAN+rVV10 can give a metal moments that are too large, or that the real one lacks, and can choose the wrong order."], "caution": "Some of these results are doubtful; see the notes after them.", "values": {"magnetic_order": "ferromagnetic", "kind_of_order_is_decided_in_this_method": true, "net_moment_μB_per_formula_unit": 0.17, "magnetisation_T": 0.006, "site_moments_μB": {"Ge": 0.06}, "spin_polarisation_at_fermi_level_percent": -78, "list_of_orders": [{"order": "spins opposed in all of the Ge–Ge pairs at 4.03 Å and all at 8.70 Å (0.2 μB on Ge)", "energy_meV_per_magnetic_atom": -25}, {"order": "spins opposed in all of the Ge–Ge pairs at 4.03 Å and none at 8.70 Å (0.2 μB on Ge)", "energy_meV_per_magnetic_atom": -24}, {"order": "parallel spins", "energy_meV_per_magnetic_atom": -12.5}, {"order": "spins opposed in none of the Ge–Ge pairs at 4.03 Å and all at 8.70 Å", "energy_meV_per_magnetic_atom": -12.4}, {"order": "no moments", "energy_meV_per_magnetic_atom": 0}]}, "structure": {"cell": {"a": 18.41, "b": 4.015, "c": 8.721, "beta": 105.97}, "sites": [["Ca", "4i", 0.1658, 0, 0.104], ["Ca", "4i", 0.4949, 0, 0.7477], ["Ge", "2a", 0, 0, 0], ["Br", "2c", 0, 0, 0.5], ["Br", "4i", 0.3311, 0, 0.1471], ["Br", "4i", 0.3287, 0, 0.658]], "relaxed_in": "r²SCAN+rVV10", "starting_structure": "a calculated one from the Alexandria database"}, "ground_state": {"method": "r²SCAN+rVV10", "program": "dft", "energy_above_hull_meV_per_atom": 54}, "notes_on_the_results": {"notes": ["By their coarse meshes of k-points, the list's energies can be several meV off.", "The polarisation is averaged over about 0.1 eV, and is negative since it favours the minority spin.", "This is the lowest state found from seven collinear starts. The list's distances and energies, per Ge, are from rougher runs with fewer k-points, on the structure relaxed from parallel spins. With the full k-points, and relaxed only where that promised a gain, the best other state, which has no moments, lies 7.8 meV per Ge higher."]}}